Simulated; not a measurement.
{"formula": "C8H8Br2O6", "space_group": "P2_1/c", "property": "electric field gradients and quadrupole couplings", "method": {"name": "r²SCAN+rVV10", "program": "dft", "known_error": "In our tests on 74 crystals, 83 quadrupole couplings of various elements lay typically 10% from the measured ones, and within 25% four times in five, though small ones can be far off."}, "notes": ["The gradients are for atoms at rest. Vzz is the tensor's principal value of largest size. A coupling is the size of eQVzz/h, for the isotope's tabulated quadrupole moment Q (Stone, IAEA, INDC(NDS)-0833, 2021). A site's number counts its element's sites in the structure's order.", "Our tests had no ²H. Where water or a CH₃, NH₃ or NH₄ group turns, a measured coupling is an average, and can be far smaller.", "The remaining notes are on the crystal's structure and ground state.", "In a crystal of molecules, the gap in r²SCAN+rVV10 was typically 35 to 45% narrower than by G₀W₀ in our tests."], "caution": "The crystal's structure or ground state is in some doubt; see the notes after the results.", "values": {"sites": {"C1": {"Vzz_1e21_V_per_m2": 2.93, "asymmetry": 0.3}, "C2": {"Vzz_1e21_V_per_m2": -3.18, "asymmetry": 0.49}, "C3": {"Vzz_1e21_V_per_m2": 1.98, "asymmetry": 0.35}, "C4": {"Vzz_1e21_V_per_m2": 3.58, "asymmetry": 0.63}, "H1": {"Vzz_1e21_V_per_m2": 2.81, "asymmetry": 0.07, "isotope": "2H", "quadrupole_coupling_size_MHz": 0.194, "highest_NQR_line_MHz": 0.149}, "H2": {"Vzz_1e21_V_per_m2": 1.65, "asymmetry": 0.24, "isotope": "2H", "quadrupole_coupling_size_MHz": 0.114, "highest_NQR_line_MHz": 0.092}, "H3": {"Vzz_1e21_V_per_m2": 3.81, "asymmetry": 0.12, "isotope": "2H", "quadrupole_coupling_size_MHz": 0.263, "highest_NQR_line_MHz": 0.206}, "H4": {"Vzz_1e21_V_per_m2": 3.85, "asymmetry": 0.12, "isotope": "2H", "quadrupole_coupling_size_MHz": 0.266, "highest_NQR_line_MHz": 0.207}, "O1": {"Vzz_1e21_V_per_m2": 11.9, "asymmetry": 0.14, "isotope": "17O", "quadrupole_coupling_size_MHz": 7.37, "highest_NQR_line_MHz": 2.2}, "O2": {"Vzz_1e21_V_per_m2": -14.8, "asymmetry": 0.23, "isotope": "17O", "quadrupole_coupling_size_MHz": 9.14, "highest_NQR_line_MHz": 2.71}, "O3": {"Vzz_1e21_V_per_m2": -14.4, "asymmetry": 0.73, "isotope": "17O", "quadrupole_coupling_size_MHz": 8.92, "highest_NQR_line_MHz": 2.47}, "Br": {"Vzz_1e21_V_per_m2": 78.5, "asymmetry": 0.16, "Vzz_axis": "towards a neighbouring C", "isotope": "79Br", "quadrupole_coupling_size_MHz": 586, "highest_NQR_line_MHz": 294}}}, "structure": {"cell": {"a": 10.416, "b": 7.284, "c": 6.878, "beta": 94.88}, "sites": [["C", "4e", 0.0409, 0.1762, 0.4658], ["C", "4e", 0.0858, 0.6457, 0.9966], ["C", "4e", 0.129, 0.0321, 0.462], ["C", "4e", 0.2643, 0.0767, 0.4257], ["H", "4e", 0.0736, 0.1857, 0.9407], ["H", "4e", 0.3726, 0.2406, 0.2967], ["H", "4e", 0.4313, 0.6773, 0.1791], ["H", "4e", 0.4581, 0.664, 0.8309], ["O", "4e", 0.2769, 0.2282, 0.3267], ["O", "4e", 0.3561, 0.5198, 0.9847], ["O", "4e", 0.4964, 0.7698, 0.7722], ["Br", "4e", 0.1916, 0.6431, 0.4874]], "relaxed_in": "r²SCAN+rVV10", "starting_structure": "a measured one from the Crystallography Open Database"}, "ground_state": {"method": "r²SCAN+rVV10", "program": "dft", "energy_above_hull_meV_per_atom": 161, "magnetic_order": "none"}, "notes_on_the_results": {"notes": ["By Löwdin's projections, Br's p orbital along the axis of Vzz holds 1.18 electrons, and the two across it 1.93 each on average. These counts move charge from anions to cations, so they compare only between sites with like neighbours, and to about 0.03 electron. In our tests such counts followed large changes of a gradient, but not always those of about 10%.", "The remaining notes are on the crystal's structure and ground state.", "The crystal's relaxation moved far from the starting structure.", "Its volume ends 7% smaller than in the measured structure from which it began. The calculation leaves out thermal and zero-point expansion."]}, "run_times": {"this_property": ["r²SCAN+rVV10 single point with electric field gradients (48 atoms, 90 k-points): 17 s on 16 vCPUs (AMD EPYC).", "r²SCAN+rVV10 single point (48 atoms, 90 k-points): 24 s on 16 vCPUs (AMD EPYC).", "Together these used 11 vCPU-minutes."]}}